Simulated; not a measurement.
{"title": "Ge dissolved in Os", "series": ["Ge in elemental metals, on the host's site", "Guests in Os, on the host's site"], "method": "Plane-wave PAW DFT in our DFT code, in a neutral periodic cell of the ideal crystal, of fixed size, at 0 K, with no zero-point energy or spin–orbit coupling. The learned potential PET-OMat-S 1.0 proposed starting structures, and gives none of the values. r²SCAN relaxed them with quicker settings: a 3×3×2 k-mesh, a smearing of 0.2 eV, coarser grids, larger cores for a host's late metals, and plane waves that fade out around 390 eV. r²SCAN's energies are single points at those structures, on a 6×6×5 mesh (interpolated from a coarser one) with that cutoff at 570 eV and a search for lower electronic and magnetic states, and are extrapolated from a smearing of 0.1 eV to none. PBEsol, RPBE and optB86b-vdW gave single points on the coarse mesh, with spin only where r²SCAN has moments and with those structures stretched to each one's own lattice, and take r²SCAN's correction for the mesh. As a second code, VASP repeated r²SCAN's single points on the coarse mesh, at 600 eV and with its own PAW datasets, and takes the same correction. It's left out where its run seems to have lost the guest's moment, or didn't converge.", "definitions": "A solution energy is that of putting one guest atom in the crystal, and is positive where that costs energy. The guest comes from diamond-cubic Ge. A removed host atom joins the host. A relaxation volume is by how much the defect would swell the crystal at a fixed shape (which the bulk modulus also assumes), from the cell's pressure. The strain energy is roughly what that swelling would take off the solution energy, and hasn't been taken off. A route's highest saddle includes the making of any vacancy, and so is its activation energy in equilibrium, along its easiest direction. Routes and sites that aren't listed aren't compared, and may be lower.", "known_errors": "These solution energies haven't been checked against measurements. In metals, solutes' activation energies by vacancies were on average 6% off the measured ones, and their differences 74%. That misses our mark for the differences. In tests, a final mesh 1.6 times as dense moved 9 solution energies by 0.03 eV on average (0.9% of their size, and 0.06 eV at most). Cells of twice the size moved 15 solution energies by 0.05 eV on average (1.4% of their size, and 0.19 eV at most). VASP in our DFT code's place moved 9 solution energies by 0.01 eV on average (0.3% of their size, and 0.03 eV at most).", "host": {"name": "Os", "structure": "hexagonal close-packed", "space_group": "P6_3/mmc (194)", "r²SCAN lattice constants, Å": [2.738, 2.738, 4.318], "r²SCAN bulk modulus, GPa": 427, "supercell": "96 sites, at least 10.95 Å from their images"}, "sites": {"on the Os site": {"solution energy, eV": {"r²SCAN": 1.47, "PBEsol": 1.3, "RPBE": 1.4, "optB86b-vdW": 1.39, "r²SCAN in VASP": 1.47}, "agreement": "r²SCAN, PBEsol, RPBE and optB86b-vdW put it from 1.30 to 1.47 eV, a spread of 12% of r²SCAN's value.", "in r²SCAN": {"guest's nearest atoms' distances, Å": {"Os": [2.7, 2.7, 2.7, 2.7, 2.7, 2.7, 2.77, 2.77, 2.77, 2.77, 2.77, 2.77]}, "guest's Bader charge, e": 0.41, "guest's Bader volume, Å³": 11.8, "guest's moment, μB": 0.0, "relaxation volume, Å³": 0.7, "those distances in the perfect crystal, Å": {"Os": [2.68, 2.68, 2.68, 2.68, 2.68, 2.68, 2.74, 2.74, 2.74, 2.74, 2.74, 2.74]}, "guest's distance from the site, Å": 0.0, "largest move of a host atom, Å": 0.03, "strain energy of the fixed cell, eV": 0.0, "atoms around the guest (x y z from it, Å)": "Os 1.38 -0.79 2.18; Os 1.38 -0.79 -2.18; Os 0.00 1.59 -2.18; Os -1.38 -0.79 -2.18; Os -1.38 -0.79 2.18; Os 0.00 1.59 2.18; Os -1.39 2.39 0.00; Os 1.39 2.39 0.00; Os -2.77 0.01 0.00; Os -1.38 -2.40 0.00; Os 1.38 -2.40 0.00; Os 2.77 0.01 0.00"}}}, "compared": {"each route's highest saddle over the guest on its lowest site, eV": {"by vacancies": {"r²SCAN": 5.52, "PBEsol": 5.77, "RPBE": 5.18, "optB86b-vdW": 5.46, "r²SCAN in VASP": 5.53}}}, "run_times": ["r²SCAN relaxation of the perfect supercell, in our DFT code (96 atoms): 90 s on 16 vCPUs (AMD EPYC).", "r²SCAN single points at the full cutoff, on the fine mesh with a search for lower electronic states, and on the coarse mesh, in our DFT code (96 atoms): 1,762 s on 16 vCPUs (AMD EPYC).", "single points in PBEsol, RPBE, optB86b-vdW, in our DFT code (96 atoms): 238 s on 8 vCPUs (AMD EPYC).", "relaxations of a reference crystal or molecule in each functional, in our DFT code, 4 runs (2 to 8 atoms): 12 to 21 s each on 8 vCPUs (AMD EPYC, AMD EPYC 9755, Intel Xeon Platinum 8488C).", "a search for single sites' forms with the learned potential PET-OMat-S 1.0, which only proposes structures (96 atoms): 52 s on 4 vCPUs (AMD EPYC).", "r²SCAN relaxations of one site, in our DFT code (96 atoms): 165 s on 8 vCPUs (AMD EPYC 9755).", "r²SCAN single points at the full cutoff, on the fine mesh with a search for lower electronic states, and on the coarse mesh, in our DFT code (96 atoms): 57 s on one H100.", "single points in PBEsol, RPBE, optB86b-vdW, in our DFT code (96 atoms): 13 s on one H100."]}